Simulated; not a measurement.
{"formula": "Cs4PuS4", "space_group": "I-42m", "property": "effective masses", "method": {"name": "r²SCAN+rVV10 without spin–orbit coupling or phonons, as the bare bands' conductivity masses, averaged over each edge's carriers at 300 K", "program": "The DFT code and BoltzTraP2 26.3.1"}, "notes": ["A carrier's mass is the harmonic mean over directions.", "The distance to the next band is the least at one k-point, among the states within 0.1 eV of the edge.", "The masses are averaged over magnetic domains.", "The moments are held in their order, which a real crystal may have lost at 300 K. Another order, even of nearly the same energy, can halve or double a heavy mass.", "Values are capped at 50 mₑ. A heavier mass is only rough, and the interpolation's noise can make it far too light.", "In reality an actinide's 5f bands are much changed by spin–orbit coupling and by correlation, which are left out, so the figures for any edge that is made of them are only a rough guide.", "The remaining notes are on the crystal's structure and ground state.", "A partly filled 5f shell has several states in r²SCAN, and a calculation can end in one that is up to 0.1 eV per atom above the lowest, with another gap and another ranking of the magnetic orders.", "r²SCAN puts the filled 5f levels of plutonium too high and the empty ones too low, so the real gap may be much wider than r²SCAN's.", "With spin–orbit coupling a gap in r²SCAN+rVV10 is usually too narrow, so it needn't be nearer the real one than the gap without.", "r²SCAN+rVV10 can choose the wrong magnetic order, or give one to a crystal that really has none."], "caution": "Some of these results are doubtful; see the notes after them.", "values": {"electron_mass_mₑ": "over 50", "electron_masses_by_direction_mₑ": {"in the ab plane": "over 50", "along c": "over 50"}, "electron_density_of_states_mass_mₑ": 30, "effective_density_of_conduction_states_at_300_K_per_cm3": 4.2e+21, "distance_to_the_next_conduction_band_of_its_spin_eV": 0.0, "hole_mass_mₑ": 17, "hole_masses_by_direction_mₑ": {"in the ab plane": 15, "along c": 20}, "hole_density_of_states_mass_mₑ": 11, "effective_density_of_valence_states_at_300_K_per_cm3": 9.5e+20, "distance_to_the_next_valence_band_of_its_spin_eV": 0.0}, "structure": {"cell": {"a": 7.091, "c": 14.06}, "sites": [["Cs", "8i", 0.1948, 0.1948, 0.3554], ["Pu", "2a", 0, 0, 0], ["S", "8i", 0.2047, 0.2047, 0.1074]], "relaxed_in": "r²SCAN+rVV10", "starting_structure": "a calculated one from the Alexandria database"}, "ground_state": {"method": "r²SCAN+rVV10", "program": "dft", "energy_above_hull_meV_per_atom": 65, "magnetic_order": "antiferromagnetic", "kind_of_order_is_decided_in_this_method": false}, "notes_on_the_results": {"notes": ["Electrons: 160 mₑ in the ab plane and 300 along c, with a harmonic mean of 190. Their density-of-states mass, with all bands and valleys, is 30.3 mₑ. At the edge's own wavevector, the next band of its spin lies 0.01 eV higher. Among the states within 0.1 eV of the edge, that vertical distance falls to zero.", "The magnetic cell is twice as large as the crystal's primitive cell. That folds the bands, so the next band can be the same one, brought from another wavevector.", "The remaining notes are on the crystal's structure and ground state.", "The ground state's moments on plutonium are the spins alone, without the orbital moments that spin–orbit coupling brings. The real moments on plutonium, and their order, may be quite different, or they may vanish.", "The magnetic order is undecided, since the orders that were compared may have ended in different structures or states."], "on_the_method": {"known_error": "We have no test on magnets or on bands as narrow as its electrons' and holes', whose masses depend strongly on the functional, and whose real carriers often hop as small polarons."}}, "run_times": {"this_property": ["r²SCAN+rVV10 single point with band energies, 6 runs (18 atoms, 64 k-points, spin-polarised): from 1.9 min (bands at 32 k-points) to 7.5 min (bands at 12 k-points) on 16 vCPUs (Intel Xeon), summing to 26 min.", "r²SCAN+rVV10 single point with band energies, 3 runs (18 atoms, 64 k-points, spin-polarised): from 4.4 min to 11 min (both of those: bands at 320 k-points) on 32 vCPUs (Intel Xeon), summing to 21 min.", "BoltzTraP2, band interpolation and Boltzmann transport (18 atoms, 32 bands, 180 irreducible k-points): 8 s on 4 vCPUs (AMD EPYC).", "Together these used 18 vCPU-hours."]}}